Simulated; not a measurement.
{"formula": "Na3BaSr2Sb2As", "space_group": "Amm2", "property": "Mössbauer parameters", "of": {"nucleus": "121Sb"}, "method": {"name": "r²SCAN+rVV10", "program": "dft", "known_error": "In our tests its isomer shifts missed 16 measured ones by 0.5 mm/s on average, and its quadrupole couplings missed 83 measured ones of various elements, three of them Sb's, by 10% in the median."}, "notes": ["The parameters are for atoms at rest. Velocities are for the γ ray of 37.13 keV. The coupling is eQVzz, for the ground level's tabulated quadrupole moment Q of −543 mb (Stone, IAEA, INDC(NDS)-0833, 2021).", "The isomer shift is against InSb, from the density at the nucleus by a straight line that is fitted to the measured shifts of 16 sites. In our tests that line put InSb itself at +0.47 mm/s, and not at zero. How well it ranks similar crystals hasn't been tested.", "Spin–orbit coupling is left out, which can move the gradients at and beside Sb. In our tests it moved some heavy elements' by next to nothing, and Bi's in Bi₂Se₃ by over half.", "Where the asymmetry is near 1, the signs and Vzz's axis say little.", "The remaining notes are on the crystal's structure and ground state.", "The gap in r²SCAN+rVV10 is typically 20 to 30% too narrow, by our tests."], "values": {"sites": {"Sb": {"isomer_shift_mm_per_s": 1.42, "quadrupole_coupling_mm_per_s": 1.46, "Vzz_1e21_V_per_m2": -3.33, "asymmetry": 0.93, "Vzz_axis": "along a"}}}, "structure": {"cell": {"a": 4.828, "b": 14.314, "c": 8.109}, "sites": [["Na", "2a", 0, 0, 0], ["Na", "4d", 0, 0.1173, 0.3503], ["Ba", "2b", 0.5, 0, 0.6416], ["Sr", "4e", 0.5, 0.2006, 0.0358], ["Sb", "4d", 0, 0.1715, 0.7377], ["As", "2b", 0.5, 0, 0.2261]], "relaxed_in": "r²SCAN+rVV10", "starting_structure": "a calculated one from the Open Quantum Materials Database"}, "ground_state": {"method": "r²SCAN+rVV10", "program": "dft", "energy_above_hull_meV_per_atom": 16, "magnetic_order": "none"}, "notes_on_the_results": {"notes": ["By Löwdin's projections, Sb's valence shell holds 1.52 s and 4.22 p electrons, of which the p orbital along the axis of Vzz holds 1.40 electrons, and the two across it 1.41 each on average. These counts move charge from anions to cations, so they compare only between sites with like neighbours, and to about 0.03 electron. In our tests an imbalance of under 0.2 electron followed the gradient poorly. In a few test crystals an s electron was worth about −19 mm/s of shift, and a p electron +1."]}, "run_times": {"this_property": ["r²SCAN+rVV10 single point with electric field gradients (9 atoms, 144 k-points): 36 s on 4 vCPUs (Intel Xeon).", "r²SCAN+rVV10 single point (9 atoms, 144 k-points): 54 s on 4 vCPUs (Intel Xeon).", "Together these used 6.0 vCPU-minutes."]}}